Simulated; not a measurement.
{"formula": "Rb3Np2PuS6", "space_group": "C2/m", "property": "a calculation that gave no result", "of": {"calculation": "harmonic phonons", "settings": {"functional": "r2SCAN", "listed": true}}, "method": {"name": "harmonic phonons, for the crystal as relaxed in r²SCAN+rVV10", "program": "dft"}, "notes": ["The remaining notes are on the crystal's structure and ground state.", "A partly filled 5f shell has several states in r²SCAN, and a calculation can end in one that is up to 0.1 eV per atom above the lowest, with another gap and another ranking of the magnetic orders.", "The ground state's moments on neptunium and plutonium are the spins alone, without the orbital moments that spin–orbit coupling brings. The real moments on neptunium and plutonium, and their order, may be quite different, or they may vanish.", "r²SCAN puts the filled 5f levels of neptunium and plutonium too high and the empty ones too low, so the real gap may be much wider than r²SCAN's.", "The ground state's two gaps alone don't show whether spin–orbit coupling has inverted the bands.", "With spin–orbit coupling a gap in r²SCAN+rVV10 is usually too narrow, unless the bands are inverted, so it needn't be nearer the real one than the gap without.", "r²SCAN+rVV10 can choose the wrong magnetic order, or give one to a crystal that really has none."], "structure": {"cell": {"a": 7.216, "b": 12.477, "c": 7.964, "beta": 107.62}, "sites": [["Rb", "2a", 0, 0, 0], ["Rb", "4g", 0, 0.3334, 0], ["Np", "4h", 0, 0.1664, 0.5], ["Pu", "2d", 0, 0.5, 0.5], ["S", "4i", 0.2323, 0, 0.6967], ["S", "8j", 0.2316, 0.3335, 0.6962]], "relaxed_in": "r²SCAN+rVV10", "starting_structure": "a calculated one from the Alexandria database"}, "ground_state": {"method": "r²SCAN+rVV10", "program": "dft", "energy_above_hull_meV_per_atom": 0, "magnetic_order": "ferromagnetic"}, "notes_on_the_results": {"notes": ["It was stopped before it finished."]}, "run_times": {"this_calculation": ["r²SCAN+rVV10 single point, 27 runs (12 atoms, 192 k-points, spin-polarised): 13 to 80 min each on 16 vCPUs, summing to 19 h.", "r²SCAN+rVV10 single point, with its SCF unconverged, 82 runs (spin-polarised): from 25 min to 71 min (both of those: 24 atoms, 96 k-points) on 16 vCPUs, summing to 58 h.", "PBEsol+U single point, 2 runs (12 atoms, 30 k-points, spin-polarised): 5.2 to 6.2 min each on 4 vCPUs (Intel Xeon).", "PBEsol+U search for the lowest filling of the orbitals (12 atoms, 8 k-points, spin-polarised, light settings): 4.1 min on 4 vCPUs (Intel Xeon).", "Together these used 1231 vCPU-hours."]}}